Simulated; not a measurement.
{"formula": "TaNb4Zn", "space_group": "P4/mmm", "property": "plasma frequency and Fermi velocity", "method": {"name": "r²SCAN", "program": "The DFT code and BoltzTraP2 26.3.1", "known_error": "In our tests on 28 metals, its plasma frequencies missed the measured ones by 13% in the median and were mostly too high, most of all in the magnets Fe and FeSn, at 1.7 and 2.6 times the measured."}, "notes": ["BoltzTraP2 interpolated the bands from 440 irreducible k-points. The sums over the Fermi surface are at 300 K, without spin–orbit coupling. The plasma frequency is Drude's, unscreened. All electrons are taken to have one mean free path λ, which isn't calculated. Correlations that make electrons heavier are left out."], "values": {"plasma_frequency_eV": 5.34, "rms_fermi_velocity_1e5_m_per_s": 4.47, "resistivity_times_mean_free_path_1e-16_ohm_m2": 8.47, "lowest_plasma_frequency_eV": 3.87, "highest_plasma_frequency_eV": 5.95, "resistivity_times_mean_free_path_along_best_axis_1e-16_ohm_m2": 6.91, "resistivity_times_mean_free_path_along_worst_axis_1e-16_ohm_m2": 15.4}, "structure": {"cell": {"a": 3.361, "c": 9.198}, "sites": [["Ta", "1a", 0, 0, 0], ["Nb", "2g", 0, 0, 0.3425], ["Nb", "2h", 0.5, 0.5, 0.1763], ["Zn", "1d", 0.5, 0.5, 0.5]], "relaxed_in": "r²SCAN", "starting_structure": "a calculated one from the Alexandria database"}, "ground_state": {"method": "r²SCAN", "program": "dft", "energy_above_hull_meV_per_atom": 36, "magnetic_order": "none"}, "notes_on_the_results": {"notes": ["The plasma frequency is 5.95 eV in the ab plane and 3.87 along c, with a root mean square of 5.34. On their own k-mesh, these sums have 0.95 states per eV and atom at the Fermi level.", "The resistivity times λ is 6.91 × 10⁻¹⁶ Ω m² in the ab plane and 15.4 along c, with a harmonic mean of 8.47."]}, "run_times": {"this_property": ["r²SCAN single point with band energies, 4 runs (6 atoms, 384 k-points): from 14 s (bands at 84 k-points) to 19 s (bands at 320 k-points) on 4 vCPUs (AMD EPYC), summing to 63 s.", "r²SCAN single point with band energies (6 atoms, 384 k-points, bands at 440 k-points): 8 s on 16 vCPUs (AMD EPYC).", "BoltzTraP2, band interpolation and Boltzmann transport, 3 runs (6 atoms, 7 bands): from 4 s (84 irreducible k-points) to 5 s (440 irreducible k-points) on 4 vCPUs (AMD EPYC), summing to 14 s.", "Together these used 7.3 vCPU-minutes."]}}